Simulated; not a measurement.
{"formula": "Fr2Cd2Te3", "space_group": "C2/m", "property": "refractive index and optical absorption", "method": {"name": "r²SCAN+rVV10 by independent particles, moved to HSE06's gap, without excitons, local fields, phonons or spin–orbit coupling", "program": "dft", "known_error": "In our tests on 54 crystals with direct gaps over 1.2 eV, it missed the refractive index measured below the gap by 3% on average, while Abbe numbers were about a quarter too high, and absorption near the edge was often only half the measured."}, "notes": ["If p, d or f levels of Te form a band edge, spin–orbit coupling mixes them, which can shrink the spread between polarisations.", "The onsets share the error of HSE06's gap. In our tests on 150 semiconductors to which it gave 1 to 4 eV, HSE06 missed the measured gap by 0.3 eV on average, and was up to about 1 eV too narrow in ionic ones.", "The remaining notes are on the crystal's structure and ground state.", "Nearly all the compounds of Fr from which the hull is built are copies of like elements' compounds, so a missing competing phase is likelier than usual.", "The gap in r²SCAN+rVV10 is typically 20 to 30% too narrow, by our tests.", "With spin–orbit coupling a gap in r²SCAN+rVV10 is usually too narrow, so it needn't be nearer the real one than the gap without."], "caution": "Some of these results are doubtful; see the notes after them.", "structure": {"cell": {"a": 16.635, "b": 4.711, "c": 9.672, "beta": 129.25}, "sites": [["Fr", "4i", 0.435, 0, 0.2174], ["Cd", "4i", 0.1984, 0, 0.3254], ["Te", "2a", 0, 0, 0], ["Te", "4i", 0.1828, 0, 0.612]], "relaxed_in": "r²SCAN+rVV10", "starting_structure": "a guess, made by putting other elements into a known structure and scaling its cell"}, "values": {"refractive_index_at_long_wavelengths": 2.42, "electronic_permittivity": 5.86, "refractive_index_at_589_nm": 2.71, "refractive_index_at_589_nm_by_polarisation": {"along b": 2.56, "at 24° from c": 2.66, "at 64° from a": 2.9}, "birefringence_at_long_wavelengths": 0.118, "birefringence_at_589_nm": 0.34, "abbe_number": null, "onset_of_direct_absorption_at_1_per_μm_eV": 1.74, "onset_above_band_gap_eV": 0.09, "onset_of_direct_absorption_at_10_per_μm_eV": 2.81, "direct_absorption_at_589_nm_per_μm": 1.3, "efficiency_of_an_ideal_solar_cell_0.5_μm_thick_by_direct_absorption_percent": 24.3}, "ground_state": {"method": "r²SCAN+rVV10", "program": "dft", "energy_above_hull_meV_per_atom": 56, "magnetic_order": "none"}, "notes_on_the_results": {"notes": ["Every transition is moved up by 0.39 eV, which makes the least direct gap 1.66 eV, as in HSE06. That is also its band gap, to within 0.02 eV.", "The transition across r²SCAN+rVV10's least direct gap, at Γ, is allowed: its Kane energy 2|p|²/m is 1.06 eV, as a mean over polarisations.", "Some polarisation reaches 1 per μm at 1.66 eV, and at 2.20 eV all of them do, a spread of 0.54 eV. The first polarisation lies along b and the last at 6° from a, 90° apart.", "Up to 9 eV, the mean ε₂, smoothed by 0.1 eV, has peaks of 6.9 at 3.7 eV and 7.7 at 4.8 eV.", "Light of 589 nm lies above the direct gap, so the index there is the real part of a complex one, which we haven't tested and which can change fast with the wavelength. The mean index rises by 0.2271 from 656 to 486 nm, for an Abbe number of 7.5, which doesn't count, since the crystal absorbs at or near those wavelengths.", "Sunlight (AM1.5G) offers 24.1 mA/cm² above the band gap of 1.65 eV, of which a film 500 nm thick on a mirror, with no reflection at its front, absorbs 19.7. With only the radiative loss of a perfect absorber with that gap, a film's efficiency would be 24.3%.", "Spin–orbit coupling, which is left out, narrows the least direct gap by 0.17 eV, and may move the onsets by as much. The absorption at 589 nm could then be much stronger."]}, "run_times": {"this_property": ["HSE06 single point with band energies (7 atoms, 72 k-points, bands at 6 k-points): 32 s on 32 vCPUs (Intel Xeon).", "r²SCAN+rVV10 single point with independent-particle optics, 2 runs (7 atoms, 60 k-points): 55 s (1 k-point for the optics, 14 empty bands) and 11 min (49 empty bands, k·p interpolation between the k-points) on 4 vCPUs (Intel Xeon).", "Together these used 64 vCPU-minutes."]}}